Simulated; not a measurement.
{"formula": "Fe2Se3", "space_group": "C2/m", "property": "phonon spectrum", "method": {"name": "harmonic phonons by finite displacements in r²SCAN", "program": "The DFT code for the forces and phonopy 4.13 for the interpolation, with our own scripts for the force constants and sums", "known_error": "In our tests on crystals that r²SCAN makes magnetic metals, the highest optical frequency at Γ, without any longitudinal shift, was typically 4% from the measured one and at worst 19% (12 crystals), but it gave a stable ferromagnet (hcp Co) a large imaginary mode in two programs."}, "notes": ["The force constants are from frozen waves at 6 distinct wavevectors, on a superlattice that is at least 7 Å across.", "The electrons are smeared by 0.15 eV, which weakens any anomaly that comes from the Fermi surface.", "On a superlattice under 10 Å across the displacements may be off by 5% or more, since it has few of the long waves on which they rest.", "The sums over the modes are given whether or not the crystal survives to each temperature, and leave out anharmonicity, thermal expansion, the electrons' part and the spins' part.", "The forces are those of its calculated ferrimagnetic order at 0 K.", "The k-points can move a metal's low modes far: in our tests a denser mesh raised one by half in one metal, and made a large imaginary one real in another.", "An instability that the Fermi surface causes between the calculated wavevectors could be missed, as could a weak one to a uniform strain.", "The Debye temperature is that of a Debye spectrum with the same mean frequency, and can lie far from the usual one, which rests on the sound waves.", "The dispersion's lines are in the reciprocal axes of the conventional cell, and run from Γ up to the wave that doubles the primitive cell. A point with * is interpolated, which is least sure for the lowest branches, and can make a real mode imaginary. On a superlattice under 10 Å across, a low mode with * can be off by half or more, as one was in our test of HfVGe.", "Wavevectors q are in the reciprocal axes of the conventional cell.", "The remaining notes are on the crystal's structure and ground state.", "Without a U, r²SCAN can turn an insulating sulfide or selenide with moments into a metal, as r²SCAN did GaV₄S₈ in our tests, though most such metals had no gap in HSE06 either.", "r²SCAN can give a metal moments that are too large, or that the real one lacks, and can choose the wrong order."], "caution": "Some of these results are doubtful; see the notes after them.", "structure": {"cell": {"a": 13.252, "b": 3.621, "c": 8.485, "beta": 104.14}, "sites": [["Fe", "4i", 0.144, 0, 0.3184], ["Fe", "4i", 0.3403, 0, 0.1646], ["Se", "4i", 0.1383, 0, 0.0286], ["Se", "4i", 0.2058, 0, 0.6395], ["Se", "4i", 0.4809, 0, 0.681]], "relaxed_in": "r²SCAN", "starting_structure": "a calculated one from the Open Quantum Materials Database"}, "values": {"has_imaginary_modes": false, "highest_frequency_cm-1": 235, "optical_frequencies_at_gamma_cm-1": [57, 62, 70, 75, 79, 83, 85, 94, 97, 111, 115, 129, 141, 149, 151, 154, 159, 161, 169, 174, 177, 191, 192, 206, 210, 221, 226], "frequencies_at_zone_boundary_cm-1": {"q = (0, 0, 1/2)": [34, 41, 42, 50, 69, 72, 73, 79, 89, 90, 96, 105, 105, 107, 123, 137, 143, 151, 153, 153, 154, 159, 184, 191, 193, 198, 216, 219, 222, 226], "q = (1, 0, 0)": [40, 40, 51, 59, 59, 65, 71, 79, 80, 90, 98, 109, 113, 116, 123, 140, 147, 153, 153, 153, 161, 163, 182, 186, 190, 194, 205, 222, 229, 231], "q = (1, 0, 1/2)": [45, 48, 49, 54, 59, 67, 78, 80, 85, 96, 97, 108, 112, 120, 130, 136, 146, 149, 153, 153, 156, 161, 166, 179, 198, 198, 206, 226, 233, 234], "q = (1/2, 1/2, 1/2)": [67, 72, 75, 80, 81, 86, 88, 89, 98, 101, 107, 114, 124, 126, 132, 139, 155, 160, 171, 172, 176, 177, 180, 183, 188, 198, 205, 207, 215, 220], "q = (1/2, 1/2, 0)": [68, 73, 77, 80, 81, 84, 89, 92, 106, 109, 113, 117, 120, 125, 136, 136, 157, 158, 161, 166, 172, 178, 180, 184, 190, 190, 208, 211, 216, 219]}, "dispersion_cm-1": {"(ζ, 0, 0)": {"ζ = 0": [0, 0, 0, 57, 62, 70, 75, 79, 83, 85, 94, 97, 111, 115, 129, 141, 149, 151, 154, 159, 161, 169, 174, 177, 191, 192, 206, 210, 221, 226], "ζ = 1/2*": [24, 26, 48, 56, 64, 68, 71, 74, 81, 88, 92, 102, 112, 116, 132, 143, 148, 151, 154, 155, 161, 165, 178, 179, 185, 199, 205, 217, 226, 228], "ζ = 1": [40, 40, 51, 59, 59, 65, 71, 79, 80, 90, 98, 109, 113, 116, 123, 140, 147, 153, 153, 153, 161, 163, 182, 186, 190, 194, 205, 222, 229, 231]}, "(0, ζ, 0)": {"ζ = 0": [0, 0, 0, 57, 62, 70, 75, 79, 83, 85, 94, 97, 111, 115, 129, 141, 149, 151, 154, 159, 161, 169, 174, 177, 191, 192, 206, 210, 221, 226], "ζ = 1/2*": [71, 72, 74, 77, 82, 85, 90, 94, 107, 107, 113, 117, 123, 124, 132, 139, 157, 157, 160, 171, 173, 176, 181, 183, 188, 193, 207, 210, 215, 220], "ζ = 1": [40, 40, 51, 59, 59, 65, 71, 79, 80, 90, 98, 109, 113, 116, 123, 140, 147, 153, 153, 153, 161, 163, 182, 186, 190, 194, 205, 222, 229, 231]}, "(0, 0, ζ)": {"ζ = 0": [0, 0, 0, 57, 62, 70, 75, 79, 83, 85, 94, 97, 111, 115, 129, 141, 149, 151, 154, 159, 161, 169, 174, 177, 191, 192, 206, 210, 221, 226], "ζ = 1/4*": [22, 22, 40, 54, 60, 71, 75, 80, 85, 86, 98, 102, 109, 110, 129, 138, 150, 151, 152, 154, 158, 160, 180, 185, 191, 196, 212, 214, 221, 226], "ζ = 1/2": [34, 41, 42, 50, 69, 72, 73, 79, 89, 90, 96, 105, 105, 107, 123, 137, 143, 151, 153, 153, 154, 159, 184, 191, 193, 198, 216, 219, 222, 226]}}, "density_of_states": {"bin_width_cm-1": 20, "percent_of_modes": [0, 1, 5, 11, 13, 11, 10, 10, 14, 11, 11, 2]}, "mean_frequency_cm-1": 135, "mean_frequency_by_element_cm-1": {"Fe": 136, "Se": 134}, "debye_temperature_of_the_mean_frequency_K": 259, "widest_gap_cm-1": 0, "zero_point_energy_meV_per_atom": 25.1, "vibrational_free_energy_meV_per_atom": {"50 K": 24, "100 K": 19, "200 K": -4, "298 K": -38, "600 K": -188, "1000 K": -446}, "vibrational_entropy_J_per_K_mol_atoms": {"50 K": 4.8, "100 K": 14.5, "200 K": 28.9, "298 K": 38.3, "600 K": 55.4, "1000 K": 68.1}, "isochoric_heat_capacity_J_per_K_mol_atoms": {"50 K": 9.4, "100 K": 18.1, "200 K": 22.9, "298 K": 24.0, "600 K": 24.7, "1000 K": 24.9}, "isochoric_specific_heat_at_298_K_J_per_g_K": 0.344, "mean_on_site_force_constant_N_per_m": {"Fe": 71, "Se": 96}, "rms_displacement_along_one_axis_at_298_K_Å": {"Fe": 0.123, "Se": 0.103}, "rms_displacement_along_one_axis_at_0_K_Å": {"Fe": 0.052, "Se": 0.044}, "rms_displacement_by_axis_at_298_K_Å": {"Fe": {"a": 0.125, "b": 0.125, "c": 0.122}, "Se": {"a": 0.113, "b": 0.094, "c": 0.107}}}, "ground_state": {"method": "r²SCAN", "program": "dft", "energy_above_hull_meV_per_atom": 97, "magnetic_order": "ferrimagnetic"}, "notes_on_the_results": {"notes": ["The zone's boundary is listed only where a wave doubles the cell. The softest mode there has 51% of its kinetic energy on Fe and 49% on Se, and moves the atoms mostly along b. Fe moves furthest.", "The spectrum has no gap wider than 6 cm⁻¹.", "It's calculated as a metal, without LO–TO splitting, so if the real crystal has a gap, the top of each band of modes may be too low.", "The remaining notes are on the crystal's structure and ground state.", "Its opposed Fe moments are equal, as in an antiferromagnet, and it counts as ferrimagnetic only because no symmetry relates their sites."]}, "run_times": {"this_property": ["r²SCAN single point, 83 runs (spin-polarised): from 30 s (10 atoms, 384 k-points) to 5.4 min (20 atoms, 192 k-points) on 16 vCPUs, summing to 3.8 h.", "phonopy, phonon spectrum and thermal properties from given force constants (10 atoms): 3 s on 4 vCPUs (AMD EPYC).", "phonopy, phonon density of states from given force constants (10 atoms): 3 s on 4 vCPUs (AMD EPYC).", "phonopy, phonon dispersion from given force constants (10 atoms): 3 s on 4 vCPUs (AMD EPYC).", "Together these used 61 vCPU-hours."]}}